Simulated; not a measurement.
{"formula": "ZnAu2F8", "space_group": "P2_1/c", "property": "point defect", "of": {"defect": "In on Zn's site"}, "method": {"name": "r²SCAN supercell at one k-point, searched from several starting structures in PBEsol, relaxed in VASP, given its energies by single points in our DFT code, corrected for its size, and set against HSE06's band edges", "program": "VASP 6.6.1 for the supercells' structures, with our DFT code for their energies, our DFT code for the band edges and the permittivity, and pydefect 0.10.1 for the correction", "known_error": "Twenty donors' levels were 0.15 eV from measured ones on average, but the seven deeper than 0.1 eV were 0.4 off and the worst 1.4; formation energies were 0.5 eV off for Schottky and Frenkel pairs, nearly all in halides, and a like calculation of neutral oxygen vacancies was 0.8 eV off. All those tests but the oxygen vacancies' had VASP's energies for the supercells, and not our DFT code's. The cells weren't relaxed again in our DFT code, which would usually change the energies only slightly. A capture's relaxation and emission peak are more sensitive to that."}, "notes": ["Charges from +1 to −1 were calculated, in a supercell of 88 atoms whose images lie 11.0 Å apart. There, at one mean-value k-point, away from Γ, VASP relaxed 13 defect structures with PBEsol, and then, with r²SCAN, the best at each charge that the defect held. A relaxation stops, often at its first step in the second functional, once it is predicted to gain under 4 meV more in the first or 8 meV in the second, and that gain is counted. One that runs out of steps may have up to 50 meV left. The size correction (after Kumagai and Oba) uses a static permittivity of 4.1 to 6.7 by axis.", "The remaining notes are on the crystal's structure and ground state.", "In our tests on compounds of Rh, Ir, Pd, Pt or Au with oxygen or a halogen, the gap in r²SCAN was typically 30 to 50% narrower than HSE06's, which may itself be too wide."], "caution": "Some of these results are doubtful; see the notes after them.", "structure": {"cell": {"a": 5.517, "b": 5.509, "c": 10.777, "beta": 109.73}, "sites": [["Zn", "2a", 0, 0, 0], ["Au", "4e", 0.3673, 0.2057, 0.3367], ["F", "4e", 0.0674, 0.1004, 0.1914], ["F", "4e", 0.1657, 0.2052, 0.4561], ["F", "4e", 0.329, 0.6902, 0.5199], ["F", "4e", 0.4357, 0.7006, 0.2783]], "relaxed_in": "r²SCAN", "starting_structure": "a measured one from the Crystallography Open Database"}, "values": {"host_band_gap_eV": 3.92, "stable_charges": [1, 0], "further_charges_may_be_stable": true, "transition_levels": [{"charges": "+1/0", "above_valence_band_eV": 2.55, "below_conduction_band_eV": 1.37}], "formation_energy_with_fermi_level_at_valence_band_top_eV": {"+1": -1.57, "0": 0.98, "-1": 5.07}, "formation_energy_with_fermi_level_in_mid_gap_eV": 0.39, "growth_for_these_energies": {"favours_the_defect": "most", "chemical_potentials_from_elements_at_0_K_eV": {"In": -6.53, "Zn": -4.95}, "in_equilibrium_with": ["elemental Au", "solid Au₃F₈ from the Materials Project", "solid AuInF₆ (structure by analogy)"]}, "unpaired_electrons": {"+1": 0, "0": 1}, "capture_of_a_carrier": {"charge_before": 0, "captures": "hole", "zero_phonon_line_eV": 2.55, "relaxation_energy_eV": 1.15, "mean_phonon_energy_meV": 46, "huang_rhys_factor": 25.1, "classical_barrier_to_nonradiative_capture_eV": 0.43, "emission_peak_if_radiative_eV": 1.4, "emission_width_at_300_K_eV": 0.64}}, "ground_state": {"method": "r²SCAN", "program": "our DFT code", "energy_above_hull_meV_per_atom": 0, "magnetic_order": "none"}, "notes_on_the_results": {"notes": ["Aligned by the mean electrostatic potential, HSE06's valence-band top lies 1.06 eV below r²SCAN's, and its conduction-band bottom 0.64 eV above r²SCAN's, whose gap is 2.21 eV with the supercell's settings. These values leave out spin–orbit coupling, which narrows the ground state's gap by 0.09 eV. Unless it is said below, a deep level stays put while those edges move, so its depth changes by that edge's shift.", "The formation energies and levels are from single points in our DFT code with r²SCAN, at the same k-point, on the structures that VASP relaxed: the perfect cell's and the defect's at charges of +1, 0 and −1. The elements' energies are our DFT code's too, as the chemical potentials are. The structures, the spins, the orbitals that decide which states count and the relaxation that follows a capture are VASP's. So are r²SCAN's own gap and band edges above, and the energy by which the perfect crystal traps a carrier, which therefore compares only roughly with the energies here.", "No negative state was found to be stable in the gap (though the crossing (0/−1) lies only 0.17 eV inside the conduction band).", "At a charge of +1, it has 7 F at 2.09 to 2.38 Å, where Zn had 6 F at 2.00 to 2.04 Å, and lies 0.3 Å off the site, and one F atom has moved 0.8 Å towards the defect's site. At a charge of 0, with one unpaired electron and 63% of the atoms' spin on one Au, it has 7 F at 2.07 to 2.19 Å, where Zn had 6 F at 2.00 to 2.04 Å, and lies 0.3 Å off the site, and one F atom has moved 0.9 Å towards the defect's site.", "At a charge of 0 the defect can capture a hole from the valence-band top, which frees 2.55 eV. The atoms then move, by 3.6 amu^½ Å in mass-weighted distance, and give 1.15 eV to phonons, so the emission peaks at 1.40 eV. Of that relaxation, 0.19 eV is the correction for the cell's size, mostly for the ions' polarisation beyond it. The motion and its forces are only those within the cell. By the forces that set off that motion, the phonons' mean energy is 46 meV, and so the Huang–Rhys factor is 25. That makes the band 0.54 eV wide at half its height in the cold, and 0.64 eV at 300 K. The two states' parabolas cross 0.43 eV up, which is the classical barrier to capture without light. Any error in HSE06's gap passes into these energies. Stiff modes rule the phonons' mean energy, so the Huang–Rhys factor is a lower bound. The hole is taken from its band's edge, though by this method it first traps itself in this crystal, by 0.55 eV, which would lower the zero-phonon line by as much. In our tests in GaN, this method's emission peaks were 0.15 to 0.9 eV too low.", "At a charge of −1 the extra electrons spread widely from each of the search's usual starting structures that settled in PBEsol, whose conduction band lies too low. So four distorted starting structures were relaxed again at a k-point where that band lies 0.12 eV higher. None gave a settled structure with those electrons localised in the gap. A DX centre isn't ruled out.", "F₂ is taken as no richer than at 1000 K and 1 bar, and all else is at 0 K. With the Fermi level less than 1.57 eV above the valence-band top its energy is below zero, so it would form until it had pushed the Fermi level back.", "At a charge of −1, where it isn't stable, the last carriers may be the band's own, which only so small a cell holds near the defect. Only the nearest neighbours are listed, so longer bonds may be left out. HSE06 often makes so wide a gap too narrow, by a few tenths of an eV or, in the widest, by over 2 eV, so levels may lie further from one edge or both than is given, and one just inside the true gap may be missed. The edges' error also passes into the formation energies of charged states, and of those with a shallow or localised carrier.", "The remaining notes are on the crystal's structure and ground state.", "Learned potentials relaxed some other structures of this formula and put them higher, and DFT didn't calculate them, so one may still be lower."]}, "run_times": {"this_property": ["Our DFT code, r²SCAN single point (22 atoms, 36 k-points): 16 s on 4 vCPUs (AMD EPYC).", "Our DFT code, HSE06 single point with band energies (22 atoms, 32 k-points, bands at 1 k-point): 2.0 min on 16 vCPUs (AMD EPYC).", "Our DFT code, r²SCAN single point with band energies (22 atoms, 72 k-points, bands at 4 k-points): 27 s on 4 vCPUs (AMD EPYC).", "Our DFT code, r²SCAN DFPT Γ-point phonons, permittivity and Born charges with their ground state (22 atoms, 48 k-points, further k-points of its own for the field's response): 1.8 min on 16 vCPUs (AMD EPYC).", "pydefect, finite-size charge corrections, 14 runs: 2 to 3 s each on 4 vCPUs (AMD EPYC), summing to 39 s.", "Our DFT code, r²SCAN single point, 4 runs (88 atoms, 1 k-point): from 84 s to 3.3 min (spin-polarised, charged cell) on 4 vCPUs (Intel Xeon), summing to 8.9 min.", "Its runs, timed or not, include those on the perfect crystal, and any on an element, but not those behind its hull of competing phases."]}}